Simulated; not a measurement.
{"formula": "U2Fe3Ge", "space_group": "P6_3/mmc", "property": "surface energy and work function", "of": {"face": "(0 0 0 1)", "terminations": ["U, with Ge at 0.67 Å beneath it as cut", "3 Fe, with U at 1.34 Å beneath it as cut"]}, "method": {"name": "r²SCAN on a slab", "program": "dft", "known_error": "In our r²SCAN tests on four faces of Fe and Ni, work functions were 0.25 to 1.0 eV too low, and Fe's mean surface energy matched measurement; other magnets' are untested."}, "notes": ["The slab was started in the crystal's magnetic order, and no other was tried at the face.", "Its f electrons can settle in other orbitals than the crystal's, which isn't checked directly. In our tests that moved a metal's surface energy by about 0.1 J/m², and made an oxide's far too high.", "The surface stress is rough: in our test on one face of a metal, it went from 0.8 to 1.9 N/m with the mesh and the thickness.", "The moments are sizes, for each element's outermost atoms, however deep those lie. Each is within a sphere whose radius is about 0.4 of its atom's shortest bond, so a change in that bond at the face changes the value by that alone.", "The cut breaks 38.5 U–Fe (2.92 to 3.05 Å), 12.8 Fe–Ge (2.54 Å) and 4.3 U–U (2.68 Å) bonds per nm², for the two new faces together.", "The slab's two sides differ, so its energy and stress are their means, and any pair of numbers is in the order of the terminations.", "The slab is bare and stoichiometric. A learned potential (PET-OMat) chose its cut and starting positions, from which r²SCAN relaxed it, with its middle held. A reconstruction may have been missed, and no other thickness was tried.", "The values leave out spin–orbit coupling.", "The remaining notes are on the crystal's structure and ground state.", "r²SCAN puts the magnetic metals Cr, Fe and Co too low in energy beside many of their compounds, so one that has been made can seem unstable, most of all where that element is among its competing phases.", "A partly filled 5f shell has several states in r²SCAN, and a calculation can end in one that is up to 0.1 eV per atom above the lowest, with another gap and another ranking of the magnetic orders. In our tests, r²SCAN's volumes for metals with moments on uranium ran from 4% too small to 7% too large.", "DFT can miss strong correlation in the 5f bands of uranium, so the real states at the Fermi level may be quite different.", "r²SCAN can give a metal moments that are too large, or that the real one lacks, and can choose the wrong order."], "caution": "Some of these results are doubtful; see the notes after them.", "structure": {"cell": {"a": 5.193, "c": 8.04}, "sites": [["U", "4f", "1/3", "2/3", 0.0836], ["Fe", "6h", 0.8282, 0.6564, 0.25], ["Ge", "2a", 0, 0, 0]], "relaxed_in": "r²SCAN", "starting_structure": "a calculated one from the Materials Project", "slab": {"atoms": 24, "thickness_A": 16.1, "surface_cell": {"a": 5.19, "b": 5.19, "gamma": 120.0}}}, "values": {"mean_surface_energy_J_per_m2": 1.72, "work_function_eV": [3.06, 4.33], "mean_tensile_surface_stress_averaged_over_directions_N_per_m": 2.3, "outer_atoms_move_out_from_slab_middle_A": [{"U": -0.32}, {"Fe": -0.15}], "moment_within_spheres_of_topmost_atoms_μB": [{"U": 2.48, "Fe": 2.25}, {"U": 1.43, "Fe": 1.99}], "their_moment_within_spheres_in_the_crystal_μB": [{"U": 1.77, "Fe": 2.33}, {"U": 1.77, "Fe": 2.33}]}, "ground_state": {"method": "r²SCAN", "program": "dft", "energy_above_hull_meV_per_atom": 11, "magnetic_order": "ferrimagnetic"}, "notes_on_the_results": {"notes": ["Relaxing forms new U–Fe bonds of 2.24 Å in place of severed ones.", "It moves U atoms by up to 1.1 Å, so the values are of a face that has rearranged, and may no longer end as it was cut.", "The remaining notes are on the crystal's structure and ground state.", "The ground state's moments on uranium are the spins alone, without the orbital moments that spin–orbit coupling brings. The real moments on uranium, and their order, may be quite different, and in many such metals they vanish."]}, "run_times": {"this_property": ["The learned potential PET-OMat, first guess at the structure, which DFT may not use (12 atoms): 9 s on 4 vCPUs (Intel Xeon).", "The learned potential PET-OMat, screening and relaxations of candidate slabs, 3 runs (at most 96 atoms): from 3.9 min (1 face) to 12 min (12 faces) on 16 vCPUs (AMD EPYC), summing to 21 min.", "r²SCAN relaxation in a fixed cell, 5 runs (spin-polarised, cell with vacuum): from 91 s (24 atoms, 49 k-points, 7 steps) to 69 min (72 atoms, 16 k-points, 15 steps) on 16 vCPUs (Intel Xeon), summing to 1.7 h.", "r²SCAN relaxation in a fixed cell (72 atoms, 16 k-points, spin-polarised, cell with vacuum, 17 steps): 80 s on one H100 GPU.", "r²SCAN relaxation in a fixed cell (72 atoms, 16 k-points, spin-polarised, cell with vacuum, 21 steps): 59 min on 32 vCPUs (Intel Xeon).", "r²SCAN single point, 2 runs (spin-polarised): 1.7 min (12 atoms, 1,089 k-points) and 11 min (24 atoms, 121 k-points, cell with vacuum) on 4 vCPUs (Intel Xeon).", "r²SCAN single point, 6 runs (spin-polarised): from 83 s (12 atoms, 1,155 k-points) to 30 min (72 atoms, 36 k-points, cell with vacuum) on 16 vCPUs, summing to 57 min.", "r²SCAN single point, 2 runs (spin-polarised): 13 s (24 atoms, 612 k-points) and 31 s (72 atoms, 36 k-points, cell with vacuum) on one H100 GPU.", "r²SCAN single point (72 atoms, 36 k-points, spin-polarised, cell with vacuum): 17 min on 32 vCPUs (Intel Xeon).", "Together these used 90 vCPU-hours and 2.1 min of an H100.", "These runs were for 7 cuts of its faces together."]}}